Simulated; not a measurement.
{"formula": "Na5SiAs3", "space_group": "P2_1/c", "property": "band gap", "method": {"name": "HSE06, without phonons or spin–orbit coupling, but for the values that name the coupling", "program": "dft", "known_error": "In our tests on 150 semiconductors to which it gave 1 to 4 eV, HSE06 missed the measured gap by 0.3 eV on average, and was up to about 1 eV too narrow in ionic ones."}, "notes": ["HSE06's band edges were sought on its k-mesh, at points where the ground state's bands lie at or near their edges, and where its own levels pointed to a narrower gap. So a place that symmetry doesn't fix is usually taken from those bands, and is only rough.", "Coordinates of k are in the reciprocal axes of the conventional cell."], "structure": {"cell": {"a": 8.153, "b": 7.475, "c": 15.724, "beta": 121.57}, "sites": [["Na", "4e", 0.0037, 0.1633, 0.081], ["Na", "4e", 0.0717, 0.0054, 0.7571], ["Na", "4e", 0.2639, 0.5161, 0.0875], ["Na", "4e", 0.318, 0.6521, 0.7418], ["Na", "4e", 0.4174, 0.0299, 0.0825], ["Si", "4e", 0.343, 0.1406, 0.4149], ["As", "4e", 0.0778, 0.2392, 0.9197], ["As", "4e", 0.347, 0.6848, 0.934], ["As", "4e", 0.3561, 0.2338, 0.275]], "relaxed_in": "r²SCAN", "starting_structure": "a measured one from the Crystallography Open Database"}, "values": {"band_gap_eV": 1.61, "gap_type": "indirect, but nearly direct", "valence_top_at": "near k = (0.23, 0, −0.2)", "conduction_bottom_at": "Γ", "least_direct_gap_eV": 1.63, "least_direct_gap_at": "Γ", "band_gap_with_spin_orbit_eV": 1.6}, "ground_state": {"method": "r²SCAN", "program": "dft", "energy_above_hull_meV_per_atom": 0, "band_gap_eV": 1.4, "magnetic_order": "none"}, "notes_on_the_results": {"notes": ["At their nearest, the two edges' k-points lie 0.18 Å⁻¹ apart.", "The gap with spin–orbit coupling is HSE06's, less the 0.01 eV that the coupling takes from the gap in r²SCAN on this structure."]}, "run_times": {"this_property": ["HSE06 single point with band energies (36 atoms, 12 k-points, bands at 9 k-points): 50 s on 32 vCPUs (AMD EPYC).", "r²SCAN+SOC single point with band energies (36 atoms, 18 k-points, with a search for the band edges over many further k-points): 46 s on 16 vCPUs (AMD EPYC).", "Together these used 39 vCPU-minutes.", "Of these, the runs added for a study of the band edges with spin–orbit coupling (methods run: r²SCAN+SOC) used 12 vCPU-minutes.", "A calculation may also rest on runs that weren't added for it."]}}